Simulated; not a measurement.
{"formula": "Ga2TeS4", "space_group": "I4/m", "property": "lattice thermal conductivity", "of": {"temperature_K": 300}, "method": {"name": "the phonons' Boltzmann equation with three-phonon, four-phonon and isotope scattering, and wave-like tunnelling between branches, on forces from r²SCAN+rVV10", "program": "The DFT code, phono3py 4.13 and FourPhonon 1.3, with our own scripts for the force constants", "known_error": "In our test of r²SCAN near 300 K on 44 crystals that are bonded in three dimensions, it lay typically 13% above single crystals' measured values and 50% above polycrystals', and one in ten was off by a factor of 2."}, "notes": ["The crystal is taken as perfectly ordered, and any mixing of its elements on one kind of site, as in a solid solution, would usually lower the conductivity, and greatly if their masses differ widely.", "The conductivity is a mean over directions, for the perfect lattice as it is at 0 K, whether or not that survives to this temperature.", "The force constants were fitted to the forces in 148 randomly displaced supercells, with Born charges found by perturbation theory with r²SCAN.", "The strongest bonds set the cubic forces' share, which says little of a loosely held atom.", "The carriers' medians are weighted by the heat that each mode carries, and that of the free path needn't be the product of the other two. These medians follow whichever modes still carry the heat, so more scattering can raise them.", "Branches are counted from the lowest at each wavevector.", "The phonons' mesh has 1,782 wavevectors, and a listed mode's share of the heat is that of all its equivalent wavevectors together. The modes nearest Γ also stand for the longer waves that the mesh misses, so their shares, and those of the lowest frequencies, depend on the mesh.", "Tunnelling between branches is in the conductivity, and is left out of the shares of the heat and of the medians.", "Wavevectors q are in the reciprocal axes of the conventional cell.", "The values leave out spin–orbit coupling.", "The remaining notes are on the crystal's structure and ground state.", "The gap in r²SCAN+rVV10 is typically 20 to 30% too narrow, by our tests."], "structure": {"cell": {"a": 7.246, "c": 6.138}, "sites": [["Ga", "4d", 0, 0.5, 0.25], ["Te", "2a", 0, 0, 0], ["S", "8h", 0.1662, 0.333, 0]], "relaxed_in": "r²SCAN+rVV10", "starting_structure": "a calculated one from the Alexandria database"}, "values": {"conductivity_W_per_m_K": 6.5, "conductivity_by_axis_W_per_m_K": {"a": 5.6, "b": 5.6, "c": 8.2}, "isotopically_pure_conductivity_W_per_m_K": 6.6, "conductivity_in_100_nm_grains_W_per_m_K": 3.7, "conductivity_by_axis_within_one_100_nm_grain_W_per_m_K": {"a": 3.4, "b": 3.4, "c": 4.2}, "frequency_below_which_heat_is_carried_in_100_nm_grains_cm-1": {"50%": 61, "90%": 151}, "percent_of_heat_by_the_lowest_three_branches_in_100_nm_grains": 68, "lattice_thermal_diffusivity_mm2_per_s": 4.0, "isochoric_heat_capacity_MJ_per_m3_K": 1.63, "heat_carriers": {"median_free_path_nm": 69, "median_speed_km_per_s": 2.3, "median_lifetime_ps": 26, "percent_of_heat_capacity_that_carries_half_the_heat": 1.0}, "frequency_below_which_heat_is_carried_cm-1": {"50%": 48, "90%": 117}, "percent_of_heat_by_frequency_cm-1": {"0 to 20": 14, "20 to 40": 28, "40 to 60": 24, "60 to 80": 14, "80 to 100": 6, "100 to 120": 4, "120 to 140": 3, "140 to 160": 1, "160 to 180": 1, "over 180": 5}, "percent_of_heat_by_branch": {"1": 22, "2": 24, "3": 35, "4": 2, "5": 3, "6": 1, "7 to 21": 12}, "modes_that_carry_the_most_heat": [{"branch": 3, "at": "q = (1/9, 0, 1/11)", "equivalent_wavevectors": 8, "frequency_cm-1": 30, "speed_km_per_s": 4.4, "lifetime_ps": 72, "percent_of_heat": 4.0}, {"branch": 3, "at": "q = (0, 0, 1/11)", "equivalent_wavevectors": 2, "frequency_cm-1": 26, "speed_km_per_s": 5.0, "lifetime_ps": 170, "percent_of_heat": 3.5}, {"branch": 2, "at": "q = (1/9, 0, 0)", "equivalent_wavevectors": 4, "frequency_cm-1": 12, "speed_km_per_s": 2.4, "lifetime_ps": 260, "percent_of_heat": 2.6}, {"branch": 2, "at": "q = (1/9, 0, 1/11)", "equivalent_wavevectors": 8, "frequency_cm-1": 20, "speed_km_per_s": 2.8, "lifetime_ps": 100, "percent_of_heat": 2.2}, {"branch": 3, "at": "q = (1/9, 0, 2/11)", "equivalent_wavevectors": 8, "frequency_cm-1": 51, "speed_km_per_s": 4.3, "lifetime_ps": 53, "percent_of_heat": 2.2}, {"branch": 3, "at": "q = (1/9, 0, 0)", "equivalent_wavevectors": 4, "frequency_cm-1": 20, "speed_km_per_s": 3.8, "lifetime_ps": 86, "percent_of_heat": 2.1}, {"branch": 3, "at": "q = (1/9, 1/9, 1/11)", "equivalent_wavevectors": 8, "frequency_cm-1": 34, "speed_km_per_s": 4.1, "lifetime_ps": 50, "percent_of_heat": 2.1}, {"branch": 1, "at": "q = (1/9, 0, 1/11)", "equivalent_wavevectors": 8, "frequency_cm-1": 16, "speed_km_per_s": 2.1, "lifetime_ps": 130, "percent_of_heat": 1.7}], "heat_capacity_weighted_anharmonic_linewidth_percent_of_frequency": 1.7, "cubic_forces_at_classical_thermal_displacements_percent_of_harmonic": 16, "four_phonon_percent_of_heat_carrying_phonons_scattering": 6, "tunnelling_percent_of_conductivity": 2}, "ground_state": {"method": "r²SCAN+rVV10", "program": "dft", "energy_above_hull_meV_per_atom": 8, "magnetic_order": "none"}, "notes_on_the_results": {"notes": ["The conductivity would be 7% higher without four-phonon scattering, and unchanged in the relaxation-time approximation.", "Our own correction for the longest sound waves, which phono3py's mesh samples poorly, gives 10% of the conductivity.", "The grains' walls are taken to scatter every phonon. The conductivity in grains includes 0.12 W/(m K) of tunnelling, which was calculated again with the walls' scattering added to the modes' widths. The values by axis within one grain include tunnelling.", "By the fitted force constants, the lowest optical mode at Γ is 103 cm⁻¹, moving the atoms mostly perpendicular to c, with 81% of its kinetic energy on Ga and 19% on S; and the lowest mode of the waves that double the cell, at q = (1/2, 0, 1/2), is 53 cm⁻¹, moving the atoms mostly perpendicular to c, with 54% of its kinetic energy on Te, 26% on Ga and 20% on S. A mode can be low because its atoms are heavy, so these shares needn't show which atom is held most loosely.", "A separate calculation of its harmonic spectrum, by frozen waves, found no imaginary mode at its own wavevectors."]}, "run_times": {"this_property": ["Drawing of randomly displaced supercells: 1 s on 4 vCPUs (AMD EPYC).", "r²SCAN+rVV10 single point, 94 runs: from 4 s (35 atoms, 2×2×2 k-mesh) to 12 s (35 atoms, 12 k-points) on 16 vCPUs (AMD EPYC), summing to 13 min.", "r²SCAN+rVV10 single point, 58 runs: from 12 s (21 atoms, 12 k-points) to 19 s (28 atoms, 9 k-points) on 4 vCPUs (AMD EPYC), summing to 15 min.", "r²SCAN DFPT permittivity and Born charges with their ground state (7 atoms, 96 k-points, further k-points of its own for the field's response): 12 s on 16 vCPUs (AMD EPYC).", "phono3py and FourPhonon, phonon Boltzmann transport with three-phonon scattering and randomly sampled four-phonon processes, after a fit of force constants to given forces (7 atoms, 1,782 three-phonon q-points): 4.9 min on 16 vCPUs (AMD EPYC).", "Together these used 5.8 vCPU-hours."]}}